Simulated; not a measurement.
{"capacitor": "A film of wurtzite AlN (0001), 8 cation planes thick, at the polar bulk's lattice, between Rh(001) electrodes", "model": "It's a periodic stack at 0 K, which starts as one domain with abrupt, coherent interfaces, though the search may move their outermost anions. One slab of the electrode joins the film's top to the next image's bottom, which shorts the capacitor. The cell's area is 41.6 Å², each plane has 5 of the film's cations, and the electrodes are strained onto it. Unless a change is named, the film starts stoichiometric, in whole bilayers. Polarisation is counted from the flat, layered form's, so it points to the metal-polar face.", "method": "Plane-wave PAW DFT in VASP 6.6.1 at 520 eV, with 4 irreducible k-points, Gaussian smearing of 0.15 eV and no spin. For each face the learned potential PET-MAD proposed structures, from a basin-hopping search of the registry and the outermost atoms' places, at one orientation of the electrode. Where it found several low ones, they were ranked by three DFT steps each, in a film of 6 cation planes whose middle was held as in the bulk. The whole stack's atoms and its third cell vector were then relaxed in r²SCAN+rVV10, with PET-MAD proposing the steps. Every other method is a single point on that structure. A barrier is the distance from the Fermi level to the film's band edge, extrapolated to its outermost cations along the straight line of the electrostatic potential at its middle's atoms, whose slope is the field. In a polar (001) fluorite that line is fitted with a tail from each face, which falls to 31% a plane, so its field is the one that the middle would have without the faces' distortions. r²SCAN+rVV10's edges are those of a crystal that repeats the film's middle, on a Γ-centred mesh and without spin–orbit coupling. Each other method's edges are those, moved by its difference from r²SCAN+rVV10 in the bulk. r²SCAN+rVV10, PBEsol, LDA and RPBE, whose gaps are too small, are each self-consistent in the whole stack, as is TASK, whose gap is wider. The values with HSE06's edges keep r²SCAN+rVV10's potential and Fermi level in the stack. The polarisation is the Berry phase of the crystal that repeats the middle, and the displacement field adds the electrons' response to the film's field, by PBEsol's optical permittivity. A layer's offset is null where it lacks a fifth or more of the bulk's anions. A contact is a pair within 1.2 times the sum of its covalent radii, and isn't a bond where anions lie between two metals.", "known_errors": "These ideal interfaces miss our marks against measured ones, which are rough, oxidised and full of defects. Our 52 barriers with HSE06's edges are a mean of 0.6 eV (28%) off, counting three that we couldn't calculate as wholly wrong, and their changes between electrodes 0.47 eV (94%), with 71% of signs right. In GaN the Fermi level always came out too near the valence band, by up to 1.2 eV. In our own tests, HSE06 in the whole stack differed from its edges alone by a mean of 0.15 eV, and by up to 0.7 (25%). An electrode twice as thick moved two stacks' barriers by up to 0.07 eV (3%), and Quantum ESPRESSO matched VASP's PBEsol barriers to a mean of 0.01 eV (under 1%). The barriers' changes on switching also miss our mark. Eight are a mean of 0.7 eV (130%) from measured ones, which is worse than guessing no change. SrRuO₃'s screening length on BaTiO₃ is 2.1 and 3.4 times two measured ones. An electrode twice as thick moved two stacks' changes by 0.05 eV (14 and 10%). Faces of nearly the same energy can have very different barriers, and the search can miss a lower one. Between HfO₂, Hf₀.₅Zr₀.₅O₂ and ZrO₂ on one electrode, beyond the usual shift between those films, 30% of the barriers differed by over 0.25 eV (14% of their mean), and the worst by 2.5 eV, which can reverse the change on switching. So such a difference may come from the face that was found, and not from the film or electrode.", "numerical_checks": "The relaxation took 5 DFT points, and left a largest force of 0.016 eV/Å. A single point with spin ended with no moment over 0.05 µB. A finer k-mesh moves PBEsol's barriers by up to 0.027 eV (0.6% of its gap), and the voltage across the film from -0.069 to -0.034 V (by 50%).", "the_film's_bulk": {"lattice": "stress-free", "atoms_in_its_cell": 4, "that_cell's_r²SCAN+rVV10_edges_A": [3.101, 3.101, 4.968], "angles_deg": [90.0, 90.0, 120.0], "gaps_eV": {"r²SCAN+rVV10": 4.93, "PBEsol": 4.22, "LDA": 4.32, "RPBE": 4.34, "TASK": 6.01, "HSE06": 5.67}, "the_polar_phase's_r²SCAN+rVV10_polarisation_across_the_film_uC_per_cm2": 135.2, "its_PBEsol_optical_permittivity": 4.7}, "the_electrodes": {"crystal": "fcc Rh", "face": "Rh(001)", "r²SCAN+rVV10_bulk_a_b_c_A": [3.795, 3.795, 3.795], "principal_strains_to_fit_the_film_percent": [0.1, -3.7], "atomic_planes": 5, "atoms_in_its_first_plane": {"Rh": 6}}, "on_switching": {"about": "The downward state is the upward one inverted. Each polarity has its own lowest interfaces, so these include any change in their bonding or registry, which a real electrode may not follow. The effective screening length is ε₀ times the barrier's change over the displacement field's, and is negative where that bonding outweighs the imperfect screening.", "either_electrode": {"electron_barrier_with_the_polarisation_pointing_away_less_towards_it_eV": {"r²SCAN+rVV10": 0.06, "PBEsol": 0.07, "LDA": 0.08, "RPBE": 0.07, "TASK": 0.07, "the_methods_agree_in_sign": "yes", "PBEsol_on_a_finer_k-mesh": 0.03}, "r²SCAN+rVV10_effective_screening_length_A": 0.002}}, "polarised_upwards": {"outcome": "It stays polar, with 100% of the bulk's polarisation across its middle.", "between_the_outermost_cation_planes_A": 17.44, "barriers_at_the_bottom_and_top_eV": {"HSE06's edges on r²SCAN+rVV10's line-up": {"for_electrons": [3.39, 3.33], "for_holes": [2.28, 2.34]}, "r²SCAN+rVV10": {"for_electrons": [3.3, 3.24], "for_holes": [1.63, 1.69]}, "PBEsol": {"for_electrons": [2.79, 2.72], "for_holes": [1.43, 1.5]}, "LDA": {"for_electrons": [2.9, 2.81], "for_holes": [1.43, 1.51]}, "RPBE": {"for_electrons": [2.87, 2.8], "for_holes": [1.47, 1.54]}, "TASK": {"for_electrons": [4.17, 4.1], "for_holes": [1.84, 1.92]}, "PBEsol_on_a_finer_k-mesh": {"for_electrons": [2.76, 2.73], "for_holes": [1.46, 1.5]}}, "upward_field_in_the_film_MV_per_cm": {"r²SCAN+rVV10": -0.3, "PBEsol": -0.4, "LDA": -0.5, "RPBE": -0.4, "TASK": -0.4}, "r²SCAN+rVV10_in_the_middle": {"upward_polarisation_of_its_structure_at_no_field_uC_per_cm2": 135.0, "upward_displacement_field_uC_per_cm2": 134.8, "strain_across_the_film_percent": -0.1}, "r²SCAN+rVV10_cation_planes_from_the_bottom": {"height_A": [0.0, 2.49, 4.97, 7.46, 9.94, 12.42, 14.9, 17.44], "cations'_offset_above_their_layer's_anions_A": [0.54, 0.59, 0.59, 0.59, 0.59, 0.59, 0.59, 0.64], "that_offset_in_the_bulk_A": [0.59, 0.59, 0.59, 0.59, 0.59, 0.59, 0.59, 0.59], "states_at_the_Fermi_level_per_eV_and_cation": [0.015, 0.0013, 0.00017, 3e-05, 8.7e-05, 0.0008, 0.008, 0.014], "cations'_mean_Bader_charge_e": [2.39, 2.4, 2.4, 2.4, 2.4, 2.4, 2.39, 2.29]}, "r²SCAN+rVV10_interfaces": {"bottom": {"outermost_cations_to_the_electrode's_first_plane_A": 2.55, "that_plane's_buckling_A": 0.03, "outermost_non-metals'_heights_beyond_those_cations_A": {"N": [0.48, 0.48, 0.54, 0.54, 0.64]}, "contacts_from_the_film_to_the_electrode": [{"pair": "N–Rh", "per_nm2": 14.4, "shortest_and_mean_A": [2.06, 2.17]}, {"pair": "Al–Rh", "per_nm2": 19.2, "shortest_and_mean_A": [2.75, 2.92]}], "Bader_charge_of_the_electrode's_nearer_half_e_per_nm2": 2.14, "outermost_non-metals'_mean_Bader_charges_e": {"N": -2.02}, "search": "Of 192 structures relaxed on PET-MAD, no other was distinct and low enough to try in DFT."}, "top": {"outermost_cations_to_the_electrode's_first_plane_A": 2.24, "that_plane's_buckling_A": 0.08, "outermost_non-metals'_heights_beyond_those_cations_A": {"N": [-0.68, -0.66, -0.65, -0.61, -0.6]}, "contacts_from_the_film_to_the_electrode": [{"pair": "Al–Rh", "per_nm2": 33.6, "shortest_and_mean_A": [2.6, 2.8]}], "Bader_charge_of_the_electrode's_nearer_half_e_per_nm2": -6.02, "outermost_non-metals'_mean_Bader_charges_e": {"N": -2.35}, "search": "PET-MAD relaxed 192 structures, and DFT tried 2. In J/m² over the chosen one they had 0.00, 0.01 in r²SCAN+rVV10, roughly, and 0.00, 0.01 on PET-MAD."}}, "r²SCAN+rVV10_structure": {"formula": "N40Al40Rh30", "cell_A": [[0.0, 5.371, 0.0], [-7.752, 2.685, 0.0], [-3.062, 1.419, 29.891]], "only_these_atoms_are_printed": "those from 0.7 Å inside the outermost cations' planes to 3.7 Å outside", "atoms_x_y_z_A": "Rh -4.93 3.68 -2.56; Rh -7.48 3.68 -2.56; Rh -2.36 3.67 -2.54; Rh -2.29 0.98 -2.54; Rh -7.51 6.35 -2.53; Rh -4.89 6.35 -2.53; N -6.20 3.61 -0.64; N -1.56 0.91 -0.54; N -3.08 3.60 -0.54; N -4.66 6.28 -0.48; N -7.74 6.27 -0.48; Al -4.65 2.70 -0.01; Al -7.75 2.70 -0.01; Al -6.20 5.37 0.00; Al -1.54 2.69 0.01; Al -3.10 5.38 0.01; N -1.55 2.71 16.76; N -6.19 5.39 16.78; N -4.65 2.71 16.79; N 0.00 0.03 16.83; N -3.09 5.40 16.83; Al -7.75 6.26 17.40; Al -3.10 3.58 17.41; Al -4.65 6.30 17.44; Al -6.20 3.61 17.45; Al -1.55 0.95 17.48; Rh -0.21 5.09 19.63; Rh -2.81 5.09 19.64; Rh -5.39 5.08 19.68; Rh -5.38 2.40 19.68; Rh -0.22 2.39 19.71; Rh -2.80 2.39 19.71"}}, "run_times": ["r²SCAN+rVV10 relaxation of the film's bulk crystal in VASP (4 atoms): 126 s on 32 vCPUs (AMD EPYC).", "r²SCAN+rVV10, PBEsol, LDA, RPBE, TASK band edges of the film's bulk crystal in VASP (4 atoms): 22 s on 32 vCPUs (AMD EPYC).", "HSE06 band edges of the film's bulk crystal in VASP (4 atoms): 49 s on 32 vCPUs (AMD EPYC).", "r²SCAN+rVV10 Berry phases and PBEsol optical permittivity of the film's bulk crystal in VASP (4 atoms): 206 s on 32 vCPUs (Intel Xeon).", "r²SCAN+rVV10 relaxation of an electrode's bulk crystal in VASP (4 atoms): 387 s on 16 vCPUs (AMD EPYC).", "search for an interface's structure with the learned potential PET-MAD, 2 runs (70 atoms): 311 to 372 s each on 32 vCPUs (AMD EPYC).", "first relaxation of a capacitor with the learned potential PET-MAD, 3 runs (90 to 110 atoms): 11 to 15 s each on 8 vCPUs (Intel Xeon).", "r²SCAN+rVV10 relaxation of a capacitor in VASP, with steps from PET-MAD, 3 runs (90 to 110 atoms): 860 to 971 s each on 32 vCPUs (AMD EPYC, Intel Xeon).", "r²SCAN+rVV10 single point of a capacitor in VASP, with Bader charges by critic2 (110 atoms): 315 s on 32 vCPUs (Intel Xeon).", "PBEsol, LDA, RPBE single points of a capacitor in VASP (110 atoms): 361 s on 32 vCPUs (AMD EPYC).", "PBEsol single point of a capacitor in VASP (110 atoms): 398 s on 32 vCPUs (AMD EPYC).", "r²SCAN+rVV10 single point of a capacitor with spin in VASP (110 atoms): 1,064 s on 32 vCPUs (AMD EPYC).", "TASK single point of a capacitor in VASP (110 atoms): 383 s on 32 vCPUs (Intel Xeon).", "r²SCAN+rVV10 band edges and Berry phase of a crystal that repeats the film's middle in VASP (4 atoms): 45 s on 32 vCPUs (AMD EPYC)."]}